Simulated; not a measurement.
{"formula": "Ta4AlC3", "space_group": "P6_3/mmc", "property": "the optical frequencies, with the atoms that move in each", "method": {"name": "lattice dynamics at Γ, starting from the crystal as relaxed in OFR2", "program": "VASP 6.6.1", "run_in": "OFR2", "as_run": ["VASP calculated the vibrations at Γ from displacements in OFR2, for the relaxed crystal."], "in_general": "The harmonic frequencies at the zone centre of the primitive cell are calculated in the ground state's own method and magnetic order, for a metal or an insulator. They leave out the longitudinal shift, anharmonicity and the rest of the zone, so they can't show that a crystal is stable. Against 15 or more crystals' measurements, r²SCAN's and HSE06's highest frequency was typically 2 or 3% off, more if soft. Our DFT code gives the force constants, or VASP the forces on displaced atoms, from which our own scripts take them. The scripts impose the crystal's symmetry and the acoustic sum rule, and find the modes.", "caveats": ["Two forms have this group. This is α, of the Ti₄AlN₃ type, and β is calculated apart."]}, "notes": ["VASP calculated the vibrations at Γ from displacements in OFR2, for the relaxed crystal."], "values": {"lowest_optical_vibration_at_Γ_in_cm⁻¹": 41, "highest_vibration_at_Γ_without_the_longitudinal_shift_in_cm⁻¹": 673}, "structure": {"cell": {"a": 3.12, "c": 24.107}, "sites": [["Ta", "4e", 0, 0, 0.1579], ["Ta", "4f", "1/3", "2/3", 0.0553], ["Al", "2c", "1/3", "2/3", 0.25], ["C", "2a", 0, 0, 0], ["C", "4f", "1/3", "2/3", 0.6083]], "relaxed_in": "OFR2", "starting_structure": "a measured one from the Crystallography Open Database"}, "notes_on_the_results": {"notes": ["Optical vibrations at Γ in cm⁻¹, each with the element that has the largest share of its kinetic energy: 41 (×2, 95% Ta), 60 (95% Ta), 64 (×2, 92% Ta), 81 (×2, 97% Ta), 99 (91% Ta), 115 (×2, 94% Ta), 120 (×2, 97% Ta), 123 (×2, 99% Ta), 125 (×2, 100% Ta), 129 (98% Ta), 173 (95% Ta), 182 (×2, 91% Al), 182 (×2, 91% Al), 186 (100% Ta), 201 (98% Ta), 208 (100% Ta), 341 (92% Al), 342 (92% Al), 547 (×2, 97% C), 547 (×2, 97% C), 597 (95% C), 597 (95% C), 639 (98% C), 639 (98% C), 640 (×2, 98% C), 641 (×2, 97% C), 643 (×2, 98% C), 644 (×2, 97% C), 671 (100% C), 673 (100% C).", "Each element's frequency in cm⁻¹, if one of its atoms moved in every primitive cell, all in step, with the other atoms held, as a root mean square over sites and directions: Ta 146, Al 239 and C 613. That leaves out the forces between an atom and its own copies, the nearest 3.1 Å away, so an atom that moved alone could be far faster. The root mean square of all the frequencies at Γ, with the three acoustic ones as zero, is 398 cm⁻¹."]}, "run_times": {"this_calculation": ["VASP, OFR2 forces in one displaced cell for Γ phonons, 12 runs (16 atoms, 512 k-points): 10 to 92 min each on 16 vCPUs, summing to 6.7 h."]}}